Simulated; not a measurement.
{"formula": "BiSnSbO6", "space_group": "P-31c", "property": "point defect", "of": {"defect": "N on O's site"}, "method": {"name": "HSE06 supercell at one k-point, with the atoms held where r²SCAN left them after a search in PBEsol, and corrected for its size", "program": "VASP 6.6.1, with our DFT code for the band gap and the permittivities, and pydefect 0.10.1 for the correction"}, "notes": ["Charges from +3 to −1 were calculated, in a supercell of 72 atoms whose images lie 9.9 Å apart. There, at one mean-value k-point, away from Γ, VASP relaxed 17 defect structures with PBEsol, and then, with r²SCAN, the best at each charge that the defect held. A relaxation stops, often at its first step in the second functional, once it is predicted to gain under 4 meV more in the first or 8 meV in the second, and that gain is counted. One that runs out of steps may have up to 50 meV left. The size correction (after Kumagai and Oba) uses a static permittivity of 23 to 24 by axis.", "In such a compound of Bi, HSE06's gap may be too wide as well as too narrow, and the levels' depths err with it.", "The remaining notes are on the crystal's structure and ground state.", "With spin–orbit coupling a gap in r²SCAN is usually too narrow, so it needn't be nearer the real one than the gap without."], "caution": "Some of these results are doubtful; see the notes after them.", "structure": {"cell": {"a": 5.359, "c": 9.925}, "sites": [["Bi", "2b", 0, 0, 0], ["Sn", "2c", "1/3", "2/3", 0.25], ["Sb", "2d", "2/3", "1/3", 0.25], ["O", "12i", 0.0104, 0.3699, 0.6395]], "relaxed_in": "r²SCAN", "starting_structure": "a calculated one from the Alexandria database"}, "values": {"host_band_gap_eV": 3.44, "stable_charges": [3, 0, -1], "further_charges_may_be_stable": true, "transition_levels": [{"charges": "+3/0", "above_valence_band_eV": 0.2, "below_conduction_band_eV": 3.24}, {"charges": "0/-1", "above_valence_band_eV": 1.18, "below_conduction_band_eV": 2.26}]}, "ground_state": {"method": "r²SCAN", "program": "our DFT code", "energy_above_hull_meV_per_atom": 29, "magnetic_order": "none"}, "notes_on_the_results": {"notes": ["VASP then ran HSE06 on five of the defect's structures and on the perfect cell, with the atoms held. Those are the states that were stable in r²SCAN or might become so, and the hybrid hasn't tested any other charge. The valence-band top is the perfect cell's highest level, moved by r²SCAN's step from its k-point to the true top, and the gap of 3.4 eV is HSE06's by our DFT code. These values leave out spin–orbit coupling, which narrows the ground state's gap by 0.38 eV.", "As the Fermi level rises through the gap, the defect's charge goes from +3 to 0, then −1. (+3/0) lies 0.20 eV above the valence-band top and 3.24 eV below the conduction-band bottom. It takes more than one electron at once (negative U), and there the charge +2 lies 0.14 eV higher and +1 lies 0.09 eV higher. (0/−1) lies 1.18 eV above the valence-band top and 2.26 eV below the conduction-band bottom.", "Counting from the valence-band top, the study from r²SCAN's energies, in the same gap, has (+3/0) at 0.08 eV; (0/−1) at 1.20 eV.", "At a charge of −1, it has 1 Sb at 1.99 Å, 1 Sn at 2.05 Å and 1 Bi at 2.21 Å, where O had 1 Sb at 1.99 Å, 1 Sn at 2.07 Å and 1 Bi at 2.40 Å. At a charge of 0, with one unpaired electron and 81% of the atoms' spin on one N, it has 1 Sb at 2.06 Å, 1 Sn at 2.12 Å and 1 Bi at 2.39 Å, where O had 1 Sb at 1.99 Å, 1 Sn at 2.07 Å and 1 Bi at 2.40 Å. At a charge of +3, it has 1 O at 1.21 Å, 1 Sb at 2.12 Å and 1 Sn at 2.14 Å, where O had 1 Sb at 1.99 Å, 1 Sn at 2.07 Å and 1 Bi at 2.40 Å (of which 1 Bi is now 4.55 Å away), and lies 2.2 Å off the site, and one O atom has moved 0.9 Å away from the defect's site.", "That near the valence-band top, and at so high a charge, (+3/0) may not lie in the gap at all, given the error of the correction for the cell's size.", "At a charge of +3 it has moved so far that it is really an interstitial beside a vacancy. Only the nearest neighbours are listed, so longer bonds may be left out.", "The remaining notes are on the crystal's structure and ground state.", "Without spin–orbit coupling, a wide gap in r²SCAN of an oxide of Bi is typically within about 10% of the measured edge of absorption."], "on_the_method": {"known_error": "Only two deep acceptors' levels were checked, which were 0.06 and 0.13 eV deeper than measured."}}, "run_times": {"this_property": ["Our DFT code, r²SCAN single point (18 atoms, 48 k-points): 13 s on 4 vCPUs (AMD EPYC).", "Our DFT code, HSE06 single point (18 atoms, 48 k-points): 42 s on 16 vCPUs (AMD EPYC).", "Our DFT code, r²SCAN single point with band energies (18 atoms, 75 k-points, bands at 4 k-points): 10 s on 4 vCPUs (AMD EPYC).", "Our DFT code, r²SCAN DFPT Γ-point phonons, permittivity and Born charges with their ground state (18 atoms, 48 k-points, further k-points of its own for the field's response): 47 s on 16 vCPUs (AMD EPYC).", "pydefect, finite-size charge corrections, 23 runs: 2 to 3 s each on 4 vCPUs, summing to 47 s.", "Its runs, timed or not, include those on the perfect crystal, and the semilocal search for the defect's structures."]}}